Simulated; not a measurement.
{"formula": "Mg2Zn15Ga2", "space_group": "R-3m", "property": "optical response and colour of a metal", "method": {"name": "r²SCAN", "program": "dft", "known_error": "In our tests on 21 metals, its reflectance near 633 nm missed the measured one by 4 percentage points in the median, but by 19 to 28 in copper, TiN and AuAl₂, and in an earlier test by 38 in VN."}, "notes": ["The spectrum is that of independent particles, without local fields or spin–orbit coupling. The free electrons' damping isn't calculated, but taken as 0.1 eV. The transitions between bands are smeared by 0.1 eV, and their lifetimes, which would smooth peaks and dips, are left out.", "A reflectance is a flat surface's at normal incidence, and the colour is that of its mirror reflection in daylight. They and ε are means over polarisations. The film is free-standing and has that mean ε, and the sunlight is AM1.5G. The sphere is far smaller than the wavelength, and a value for a range is a mean over photon energy.", "The lowest plasmon is taken as the first energy at which ε₁ rises through zero with an ε₂ under 2, or under 5 if that zero is sharp. The strongest peak of energy loss can lie far higher. Over 8 eV ε₁ often grazes zero, so the plasmon can be many eV wide, and another zero could have counted. Its energy hasn't been tested against measurement."], "values": {"unscreened_plasma_energy_of_free_electrons_eV": 5.51, "least_unscreened_plasma_energy_over_polarisations_eV": 5.43, "polarisation_of_plasmon_and_onset": "none, as they are those of the mean ε", "lowest_plasmon_eV": 12.32, "interband_onset_eV": null, "reflectance_percent": {"450 nm": 81, "550 nm": 80, "633 nm": 78, "650 nm": 78}, "permittivity_at_633_nm": {"ε1": -32, "ε2": 41}, "interband_ε2": {"0.5 eV": 211, "0.75 eV": 116, "1 eV": 72, "1.25 eV": 61, "1.5 eV": 51, "2 eV": 39, "3 eV": 12, "5 eV": 2.1}, "plasmonic_quality_−ε1/ε2_at_633_nm": 0.76, "colour_CIELAB": {"L*": 92, "a*": -1, "b*": -1, "C*": 1}, "sunlight_absorbed_by_an_opaque_piece_percent": 20, "daylight_through_a_10_nm_film_percent": 9, "width_of_hyperbolic_range_eV": 0.0, "absorption_of_a_small_sphere_in_water_um2_per_um3": {"400 to 700 nm": 5.8, "700 to 1350 nm": 2.1}, "mean_interband_ε2_from_800_to_2500_nm": 92}, "structure": {"cell": {"a": 8.885, "c": 12.939}, "sites": [["Mg", "6c", 0, 0, 0.3593], ["Zn", "9d", 0.5, 0, 0.5], ["Zn", "18f", 0.3301, 0, 0], ["Zn", "18h", 0.1648, 0.8352, 0.4978], ["Ga", "6c", 0, 0, 0.0969]], "relaxed_in": "r²SCAN", "starting_structure": "a calculated one from the Alexandria database"}, "ground_state": {"method": "r²SCAN", "program": "dft", "energy_above_hull_meV_per_atom": 39, "magnetic_order": "none"}, "notes_on_the_results": {"notes": ["The free electrons' plasma energy is 5.51 eV (5.4 across c and 5.6 along c). With the transitions between bands, the lowest plasmon lies at 12.32 eV, where the mean ε₁ rises through zero and ε₂, with the free electrons' part, is 0.63.", "The mean ε₂ of the transitions between bands is already over 1 at 0.3 eV, the lowest energy that is looked at, so no onset is given. A clear window, in which it stays under 1 just above the plasmon, is looked for only where the plasmon lies under 5 eV.", "The absorption of a small sphere of it in water has no strong, clear peak between 0.5 and 5 eV, but rises to 65 μm² per μm³ by 5 eV. The sphere's plasmon needs ε₁ near −3.5 and a small ε₂."]}, "run_times": {"this_property": ["r²SCAN single point with independent-particle optics (19 atoms, 200 k-points, 203 bands, k·p interpolation between the k-points): 4.1 min on 4 vCPUs (Intel Xeon)."]}}